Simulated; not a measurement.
{"molecule": "Si(NMe2)2(OMe)", "what": "The cross section and rate for the ionisation of bis(dimethylamido)(methoxo)silicon by electrons, with its polarisability, in the gas", "formula": "C5H15N2OSi", "ligands": {"NMe2": "dimethylamido", "OMe": "methoxo"}, "about": "Each species is calculated as one molecule in vacuum, in its lowest form found. Molecules are chosen to fill series, and some have never been made.", "series": ["The ions of Si(OMe)X2, in the gas", "The ions of Si(NMe2)2X, in the gas", "The ions of Si(NMe2)ₙ(OMe), in the gas", "The ions of Si(NMe2)₃₋ₙ(OMe)ₙ, in the gas"], "method": {"structure": "The lowest form found of the neutral, a doublet, from starts that the learned potential OrbMol-v2 proposed. It was relaxed in ωB97X-D3(BJ), in PySCF.", "cross_section": "The binary-encounter-Bethe (BEB) model of Kim and Rudd (Phys. Rev. A 50, 3954), a formula with no fitted constant, on the binding and kinetic energies of Hartree–Fock orbitals from PySCF 2.15.1. Those are in def2-TZVP. The level with the largest share (95%) of the orbital that ωB97X-D3(BJ)'s ion lacks is moved to ωB97M-V's vertical ionisation energy, as is any that lies above that, and the others keep Hartree–Fock's energies, which are often too deep. The rates depend strongly on those levels, so they're rougher than the peak. It's the total over all the ions that a collision gives, but leaves out excitation followed by autoionisation. Orbitals of like energies are listed together. Atoms beyond Ne have that basis uncontracted, and SBKJC core potentials, after Huo and Kim (Chem. Phys. Lett. 319, 576). Ionisation from those cores is left out.", "on_G₀W₀'s_levels": "The same sum, on ωB97X-D3(BJ)'s orbitals in that basis, with their binding energies from PySCF's G₀W₀ (density-fitted, by analytic continuation), and with no level moved. Each estimates a band of the photoelectron spectrum, without spin–orbit coupling, though beyond about 20 eV a real band often breaks up into satellites. Levels that DFT puts deeper than 40 eV only keep DFT's energies, and are marked so. A level's make-up is Löwdin's, in the free atoms' orbitals. Each spin has levels of its own, which only roughly stand for the ion's multiplets.", "dipole_and_polarisability": "ωB97M-V without its VV10 term, in PySCF, with all electrons in x2c-TZVPPall and diffuse functions. The polarisability is the electronic part alone, from the dipole in small static fields."}, "checks_against_measurements": ["On 13 measured peak cross sections of main-group molecules (etchants, CO2 and halides of Si, Ga, Ge and Sn), BEB on Hartree–Fock's levels is off by a mean of 1.54 Å² (20.6%), and it misses the limits that were set beforehand (20% in values, 50% in their differences, and 85% of those with the right sign). Its mean signed error is -9.8%, and its largest is 3.71 Å². Its differences between related molecules are 38% off, and 10 of the 11 that are clearly not zero have the right sign. On those 13, BEB on G₀W₀'s levels is off by 22.7%, and misses the limits too. On 7 more (alcohols, oxides of nitrogen and C2H2), which are too few to judge, the two are off by 12.5% and 20.6%, or 16.1% and 19.5% with a rough value for SiMe4.", "The rates, and the cross sections away from the peak, aren't checked.", "On 240 measured photoelectron bands up to 20 eV, of 50 small closed-shell molecules with no metal (matched in order), G₀W₀ is off by a mean of 0.24 eV (1.6%) and at most 1.0 eV, which passes the limit of 3% that was set beforehand. On 58 measured first bands of closed shells, many with heavy atoms, G₀W₀ is off by a mean of 0.15 eV (1.3%) and at most 0.5 eV, which passes the limit of 3% that was set beforehand. Radicals' aren't checked.", "On 16 measured polarisabilities (of hydrides, halides, three metallocenes and OsO4), ωB97M-V is off by a mean of 0.31 Å³ (3.6%), which passes the limit of 6% that was set beforehand, as do its trends. It had no case like this one, so this counts as unchecked."], "vertical_ionisation_energy_eV": {"ωB97M-V": 6.68, "PBE0-D3(BJ)": 6.77, "r²SCAN-D4": 6.7, "B2GP-PLYP-D3(BJ)": 6.67, "CCSD(T)": 6.7}, "Hartree–Fock_orbitals_[binding_eV,kinetic_eV,electrons]": [[8.1, 31.5, 1, "moved to the ionisation energy"], [9.6, 41.1, 2], [9.7, 42.0, 1], [10.4, 38.4, 1], [12.2, 48.8, 1], [12.6, 47.5, 2], [12.9, 44.2, 1], [13.2, 37.4, 2], [13.8, 33.4, 4], [14.3, 32.1, 2], [14.6, 27.4, 4], [15.7, 40.7, 2], [16.3, 33.3, 4], [16.7, 32.3, 3], [16.8, 28.1, 2], [17.3, 33.2, 2], [17.6, 32.5, 3], [19.0, 35.4, 2], [22.6, 38.9, 2], [23.3, 36.3, 2], [25.0, 40.2, 2], [25.8, 36.8, 4], [32.2, 46.8, 3], [32.7, 46.1, 1], [36.4, 68.3, 2], [306.2, 436.0, 10], [422.6, 601.8, 4], [558.8, 794.4, 2]], "BEB_cross_section_Å²": {"8 eV": 0.233, "10 eV": 0.643, "12 eV": 1.39, "15 eV": 3.02, "20 eV": 7.48, "30 eV": 14.7, "50 eV": 20.9, "70 eV": 22.4, "100 eV": 22.0, "200 eV": 17.6, "500 eV": 10.4, "1000 eV": 6.32}, "its_peak": {"eV": 77, "Å²": 22.5}, "BEB_rate_coefficient_for_Maxwellian_electrons_m³_per_s": {"kT = 2 eV": {"value": 9.1e-16, "with_the_methods'_highest_and_lowest_ionisation_energies": [8.7e-16, 9.1e-16]}, "kT = 3 eV": {"value": 5.3e-15, "with_the_methods'_highest_and_lowest_ionisation_energies": [5.2e-15, 5.3e-15]}, "kT = 5 eV": {"value": 3e-14, "with_the_methods'_highest_and_lowest_ionisation_energies": [2.9e-14, 3e-14]}, "kT = 10 eV": {"value": 1.5e-13, "with_the_methods'_highest_and_lowest_ionisation_energies": [1.5e-13, 1.5e-13]}}, "on_G₀W₀'s_levels": {"G₀W₀_levels_[binding_eV,kinetic_eV,electrons,make-up]": [[7.1, 32.5, 1, "33% Si 3p, 24% N 2p"], [8.7, 43.0, 3, "66% N 2p"], [9.2, 41.8, 1, "48% N 2p"], [10.9, 49.8, 1, "60% O 2p"], [11.2, 49.0, 1, "56% O 2p"], [11.4, 50.5, 1, "52% O 2p"], [11.7, 47.2, 1, "45% O 2p, 20% H 1s"], [12.3, 38.5, 2, "36% N 2p, 30% C 2p"], [13.1, 33.7, 4, "53% C 2p, 34% H 1s"], [13.4, 33.0, 2, "40% C 2p, 28% H 1s"], [13.8, 28.1, 4, "59% C 2p, 38% H 1s"], [14.7, 42.1, 2, "42% C 2p, 23% O 2p"], [15.2, 32.8, 5, "50% C 2p, 23% H 1s"], [15.3, 34.7, 1, "47% C 2p, 22% N 2p"], [15.5, 29.6, 4, "48% C 2p, 22% H 1s"], [16.2, 30.2, 2, "40% C 2p, 22% N 2p"], [16.2, 35.5, 2, "37% C 2p"], [17.4, 35.3, 2, "30% C 2p"], [20.2, 40.2, 2, "31% H 1s, 24% C 2s"], [20.8, 37.4, 2, "27% H 1s, 25% C 2s"], [22.3, 41.2, 2, "37% C 2s, 29% H 1s"], [22.9, 38.0, 4, "47% C 2s, 31% H 1s"], [27.6, 47.4, 4, "45% N 2s, 24% C 2s"], [30.8, 68.2, 2, "64% O 2s"], [280.1, 435.6, 10, "99% C 1s", "DFT's"], [391.6, 601.4, 4, "100% N 1s", "DFT's"], [522.5, 793.8, 2, "100% O 1s", "DFT's"]], "BEB_cross_section_Å²": {"8 eV": 0.125, "10 eV": 0.785, "12 eV": 1.75, "15 eV": 4.0, "20 eV": 9.48, "30 eV": 17.5, "50 eV": 24.1, "70 eV": 25.5, "100 eV": 24.8, "200 eV": 19.7, "500 eV": 11.5, "1000 eV": 6.97}, "its_peak": {"eV": 74, "Å²": 25.6}, "BEB_rate_coefficient_for_Maxwellian_electrons_m³_per_s": {"kT = 2 eV": 1e-15, "kT = 3 eV": 6.5e-15, "kT = 5 eV": 3.7e-14, "kT = 10 eV": 1.8e-13}, "agreement": "Its first level, at 7.14 eV, is 7% above ωB97M-V's vertical ionisation energy. Its peak is 14% above that on Hartree–Fock's levels, and its rate at kT = 3 eV is 23% above theirs."}, "in_ωB97M-V": {"dipole_moment_D": 0.96, "mean_polarisability_Å³": 17.6}, "atoms_in_ωB97X-D3(BJ)_Å": "Si 0.000 0.000 0.000; C 0.071 -0.505 2.732; N 0.155 -1.020 1.377; C 0.295 -2.460 1.298; H 0.980 -0.753 3.313; H -0.034 0.590 2.715; H -0.798 -0.926 3.273; H 0.355 -2.778 0.246; H -0.563 -2.981 1.765; H 1.213 -2.805 1.811; C 2.314 1.314 0.720; N 0.945 1.415 0.250; C 0.616 2.713 -0.309; H 3.045 1.517 -0.087; H 2.509 0.306 1.113; H 2.501 2.041 1.532; H -0.432 2.730 -0.636; H 1.261 2.965 -1.172; H 0.752 3.504 0.452; C -2.667 -0.226 -0.335; O -1.529 0.609 -0.232; H -3.567 0.407 -0.288; H -2.677 -0.778 -1.291; H -2.708 -0.957 0.492", "run_times": ["ωB97X-D3(BJ) relaxations of a neutral species, with its vibrations, and its single points in four functionals and with spin–orbit coupling, and its ions at that structure, its Hartree–Fock orbitals and its dipole in small fields, in PySCF (24 atoms): 1,472 s on 8 vCPUs (AMD EPYC).", "ωB97X-D3(BJ) single points of a neutral and its cation, with the neutral's Hartree–Fock orbitals and G0W0 levels, in PySCF (24 atoms): 322 s on 8 vCPUs (Intel Xeon)."]}